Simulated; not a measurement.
{"material": "amorphous Al₈₁Hf₁₉ oxide", "family": "amorphous high-κ oxides", "design": {"base": "Al", "second": "Hf", "second_percent": 19, "third": null, "third_percent": 0, "fourth": null, "fourth_percent": 0, "nitrogen": 0}, "nominal_atomic_percent": {"Al": 31.21, "Hf": 7.32, "O": 61.46}, "method": "One cell of this glass, which learned potentials quenched from the melt and DFT then relaxed. One cell's values scatter about the glass's. Springs kept the hot anions from pairing. So fast a quench leaves more disorder than a real glass has, and the composition may really crystallise or unmix. VASP then calculated the cells in r²SCAN+rVV10 at one k-point, without spin. A cell counts as relaxed if no force is over 0.15 eV/Å. A learned potential proposes how the ions follow a strain or a field, and directions in which it slides are pinned. That can leave one cell's modulus a fifth too high. The moduli are Voigt's averages, an upper bound. Neighbours are counted within 1.32 times the cation's usual distance to its three nearest anions, and their means are over the cations. The mean bond length averages each kind of bond's median. The formation energy is from the elements' crystals and molecules, whose runs had their own cutoff and k-meshes, with no correction. The electrons' responses are plain r²SCAN's. The spectrum is of independent electrons on a finer mesh, with the empty bands raised by HSE06's shift. Tauc's line is fitted where α is 30,000 to 200,000 per cm, and no gap is given where it ends well below the cells' lowest transitions. The index is at 633 nm, from ε∞ in a finite field, with that spectrum's dispersion.", "check_against_measurements": {"summary": "Against measurements on dense films and bulk glasses of oxides and oxynitrides, this method's mean error, and its root-mean-square error in a change, were: density 1% low and 5% (45 cases); Young's modulus 18% low and 21% (29 cases); index 1% high and 3% (34 cases); dielectric constant κ 3% low and 37% (76 cases); Tauc gap 13% low and 23% (31 cases, and 1 with no value). Over amorphous materials of all sorts, they were 1% high and 2% for 50 bond lengths, and 1% high and 13% for 53 coordination numbers. No formation energy or thermal conductivity was compared.", "properties": {"density": {"bar": "met", "least_change_taken_as_resolved": "12%"}, "Young's modulus": {"bar": "missed, with an error in a change of 21% (23% among films), against a bar of 11% and 64% for predicting no change", "least_change_taken_as_resolved": "26%"}, "refractive index": {"bar": "missed, with an error in a change of 4.1% among films, against a bar of 3.5% and 19% for predicting no change", "least_change_taken_as_resolved": "7%"}, "dielectric constant κ": {"bar": "missed, with an error in a change of 37% (45% among films), against a bar of 15% and 90% for predicting no change", "least_change_taken_as_resolved": "57%"}, "Tauc gap": {"bar": "missed, with an error in a change of 23%, against a bar of 9% and 39% for predicting no change", "least_change_taken_as_resolved": "26%"}, "mean bond length": {"bar": "missed, with an error in a change of 2.7% among films, against a bar of 2% and 22% for predicting no change", "least_change_taken_as_resolved": "4%"}, "mean coordination number": {"bar": "missed, with an error in a change of 13% (15% among films), against a bar of 10% and 69% for predicting no change", "least_change_taken_as_resolved": "17%"}}}, "atoms_in_the_cell": {"Al": 32, "Hf": 7, "O": 62}, "density_g_per_cm3": 4.606, "youngs_modulus_gpa": 146.333, "mean_coordination": 4.846, "mean_bond_length_angstrom": 1.869, "formation_energy_ev_per_atom": -3.315, "static_dielectric_constant": 10.71, "refractive_index": 1.765, "tauc_gap_ev": 5.822, "bulk_modulus_gpa": 128.334, "shear_modulus_gpa": 55.854, "electronic_dielectric_constant": 3.059, "hse06_gap_between_levels_at_gamma_ev": 5.485, "failures": [], "structure_from_the_learned_potential": {"cubic_cell_side_angstrom": 10.386, "positions_angstrom": {"Al": [[0.463, 0.635, 9.381], [2.126, 5.837, 0.595], [5.57, 4.267, 8.228], [2.866, 7.514, 4.155], [7.471, 7.518, 6.237], [2.901, 5.837, 8.254], [8.263, 1.999, 4.011], [10.351, 8.027, 4.987], [2.144, 8.784, 0.102], [0.136, 7.05, 8.801], [4.13, 1.646, 6.642], [0.25, 5.181, 6.585], [9.131, 8.53, 0.514], [4.797, 8.796, 5.333], [3.996, 0.939, 1.366], [5.424, 6.082, 4.096], [0.934, 5.314, 3.772], [0.881, 1.99, 4.488], [8.038, 9.328, 8.45], [5.133, 10.38, 8.995], [5.961, 6.827, 8.966], [8.211, 5.521, 4.259], [7.408, 3.208, 10.075], [7.055, 6.084, 1.281], [9.801, 10.336, 6.243], [8.208, 4.685, 7.571], [6.266, 3.428, 5.407], [9.87, 2.368, 7.619], [3.446, 0.56, 4.183], [7.084, 0.233, 1.175], [6.84, 0.559, 6.312], [9.609, 1.985, 1.37]], "Hf": [[2.926, 2.783, 9.218], [7.744, 9.341, 3.726], [3.051, 4.143, 5.488], [4.619, 8.274, 1.68], [2.603, 9.034, 7.366], [0.541, 9.775, 2.572], [9.767, 5.166, 1.198]], "O": [[7.751, 4.511, 0.899], [6.609, 0.184, 8.013], [0.403, 1.453, 6.095], [7.739, 9.544, 10.248], [7.953, 1.783, 0.698], [1.245, 3.714, 4.529], [6.319, 9.689, 5.199], [8.982, 9.432, 2.074], [5.393, 0.325, 0.377], [5.675, 1.797, 5.794], [0.287, 6.278, 5.246], [0.545, 6.102, 10.205], [7.378, 0.857, 3.007], [1.059, 2.214, 8.692], [3.018, 2.082, 0.558], [9.544, 8.424, 9.132], [1.748, 0.68, 3.622], [4.639, 5.906, 8.149], [6.992, 5.375, 8.822], [1.955, 4.918, 7.051], [3.342, 7.806, 5.901], [8.615, 3.22, 8.727], [1.254, 8.115, 3.657], [4.267, 6.838, 3.005], [6.838, 5.928, 3.076], [5.664, 3.178, 9.605], [8.468, 9.107, 6.635], [8.565, 6.932, 1.011], [3.074, 2.125, 5.267], [1.403, 5.353, 2.067], [0.75, 8.985, 6.393], [1.886, 7.291, 8.336], [3.873, 9.093, 3.766], [7.61, 3.607, 4.298], [9.537, 0.569, 8.132], [8.312, 1.158, 5.601], [4.983, 4.522, 4.823], [7.86, 5.768, 6.014], [1.708, 9.819, 9.112], [2.595, 5.768, 4.403], [0.223, 0.677, 0.754], [2.792, 4.784, 9.706], [9.63, 3.779, 6.561], [0.622, 8.518, 0.949], [9.856, 1.936, 3.207], [3.12, 9.722, 1.269], [4.263, 8.867, 8.663], [3.803, 10.282, 6.009], [3.061, 7.316, 0.518], [8.528, 7.561, 4.515], [9.676, 5.93, 7.833], [10.288, 3.394, 0.738], [5.777, 6.973, 0.398], [5.844, 7.307, 5.298], [6.396, 9.006, 2.239], [4.032, 3.424, 7.337], [6.718, 3.767, 7.007], [9.786, 9.734, 4.401], [6.905, 7.883, 7.956], [3.896, 1.12, 8.329], [4.442, 1.249, 2.968], [9.586, 5.189, 3.225]]}}, "structure_relaxed_by_dft": {"cubic_cell_side_angstrom": 10.383, "positions_angstrom": {"Al": [[0.458, 0.634, 9.376], [2.133, 5.838, 0.596], [5.57, 4.265, 8.225], [2.861, 7.512, 4.156], [7.465, 7.521, 6.232], [2.899, 5.833, 8.25], [8.27, 1.994, 4.015], [10.345, 8.028, 4.988], [2.137, 8.795, 0.117], [0.141, 7.043, 8.792], [4.114, 1.648, 6.641], [0.248, 5.174, 6.58], [9.129, 8.529, 0.512], [4.795, 8.79, 5.341], [4.01, 0.948, 1.371], [5.414, 6.075, 4.076], [0.934, 5.32, 3.773], [0.905, 1.989, 4.499], [8.045, 9.32, 8.439], [5.144, 10.379, 9.002], [5.952, 6.829, 8.957], [8.21, 5.53, 4.257], [7.408, 3.197, 10.075], [7.052, 6.077, 1.278], [9.796, 10.333, 6.243], [8.202, 4.683, 7.565], [6.26, 3.429, 5.395], [9.863, 2.368, 7.613], [3.448, 0.55, 4.179], [7.106, 0.222, 1.182], [6.824, 0.581, 6.314], [9.617, 1.992, 1.376]], "Hf": [[2.926, 2.785, 9.216], [7.726, 9.324, 3.727], [3.048, 4.142, 5.486], [4.611, 8.271, 1.674], [2.606, 9.033, 7.369], [0.523, 9.786, 2.577], [9.77, 5.175, 1.2]], "O": [[7.751, 4.504, 0.893], [6.613, 0.184, 8.008], [0.395, 1.456, 6.098], [7.735, 9.535, 10.236], [7.961, 1.778, 0.705], [1.242, 3.718, 4.527], [6.318, 9.683, 5.224], [8.956, 9.448, 2.063], [5.405, 0.326, 0.385], [5.657, 1.804, 5.786], [0.285, 6.28, 5.25], [0.557, 6.101, 10.197], [7.378, 0.852, 3.02], [1.057, 2.208, 8.683], [3.015, 2.074, 0.559], [9.544, 8.413, 9.128], [1.749, 0.669, 3.627], [4.635, 5.898, 8.139], [6.988, 5.379, 8.811], [1.95, 4.914, 7.05], [3.346, 7.798, 5.91], [8.607, 3.213, 8.721], [1.25, 8.112, 3.655], [4.25, 6.83, 2.994], [6.837, 5.923, 3.07], [5.664, 3.172, 9.601], [8.489, 9.078, 6.626], [8.564, 6.93, 1.016], [3.047, 2.116, 5.268], [1.405, 5.38, 2.074], [0.759, 8.994, 6.388], [1.885, 7.286, 8.318], [3.874, 9.088, 3.771], [7.612, 3.6, 4.297], [9.527, 0.559, 8.13], [8.307, 1.156, 5.611], [4.981, 4.525, 4.82], [7.857, 5.77, 6.011], [1.708, 9.816, 9.114], [2.594, 5.767, 4.415], [0.228, 0.679, 0.754], [2.798, 4.786, 9.706], [9.618, 3.778, 6.554], [0.613, 8.522, 0.96], [9.865, 1.922, 3.208], [3.129, 9.729, 1.269], [4.268, 8.868, 8.663], [3.799, 10.28, 6.009], [3.058, 7.323, 0.509], [8.532, 7.549, 4.494], [9.67, 5.92, 7.832], [10.289, 3.4, 0.731], [5.773, 6.97, 0.397], [5.845, 7.308, 5.269], [6.394, 8.991, 2.238], [4.025, 3.425, 7.333], [6.711, 3.767, 6.996], [9.773, 9.733, 4.4], [6.899, 7.885, 7.946], [3.902, 1.119, 8.33], [4.449, 1.252, 2.976], [9.586, 5.185, 3.228]]}}, "run_times": ["melt and quench on the learned potential PET-MAD-S 1.6 (with VASP's single points, to correct its pressure), 6 runs (101 to 104 atoms): 5,452 to 6,946 s each on 4 vCPUs (AMD EPYC).", "r²SCAN+rVV10 relaxation in VASP, 6 runs (101 to 104 atoms): 208 to 394 s each on 16 vCPUs (AMD EPYC, Intel Xeon).", "r²SCAN response to a field in VASP, 4 runs (101 to 104 atoms): 683 to 1,228 s each on 16 vCPUs (AMD EPYC, Intel Xeon).", "r²SCAN+rVV10 force constants in VASP, 4 runs (101 to 104 atoms): 457 to 746 s each on 16 vCPUs (AMD EPYC, Intel Xeon).", "r²SCAN+rVV10 elastic constants in VASP, 6 runs (101 to 104 atoms): 639 to 912 s each on 16 vCPUs (AMD EPYC, Intel Xeon).", "HSE06 levels in VASP, 4 runs (101 to 104 atoms): 165 to 255 s each on 16 vCPUs (AMD EPYC).", "r²SCAN optical spectrum in VASP, 4 runs (101 to 104 atoms): 338 to 632 s each on 16 vCPUs (AMD EPYC, Intel Xeon)."]}